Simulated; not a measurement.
{"formula": "Sr2GeSe4", "space_group": "Ama2", "property": "point defect", "of": {"defect": "Ni on Ge's site"}, "method": {"name": "HSE06 supercell at one k-point, with the atoms held where r²SCAN+rVV10 left them after a search in PBEsol, and corrected for its size", "program": "VASP 6.6.1, with our DFT code for the band gap and the permittivities, and pydefect 0.10.1 for the correction", "known_error": "Twelve levels of V to Ni in five semiconductors, none an oxide or halide, lay 0.2 eV too near the valence band on average and up to 0.75."}, "notes": ["Charges from +2 to −4 were calculated, in a supercell of 56 atoms whose images lie 12.7 Å apart. There, at one mean-value k-point, away from Γ, VASP relaxed 40 defect structures with PBEsol, and then, with r²SCAN+rVV10, the best at each charge that the defect held. A relaxation stops, often at its first step in the second functional, once it is predicted to gain under 4 meV more in the first or 8 meV in the second, and that gain is counted. One that runs out of steps may have up to 50 meV left. The size correction (after Kumagai and Oba) uses a static permittivity of 10.8 to 11.2 by axis.", "Only the nearest neighbours are listed, so longer bonds may be left out.", "The remaining notes are on the crystal's structure and ground state.", "The gap in r²SCAN+rVV10 is typically 20 to 30% too narrow, by our tests."], "caution": "Some of these results are doubtful; see the notes after them.", "values": {"host_band_gap_eV": 2.7, "stable_charges": [2, 1, 0, -1, -2], "transition_levels": [{"charges": "+2/+1", "above_valence_band_eV": 0.11, "below_conduction_band_eV": 2.59}, {"charges": "+1/0", "above_valence_band_eV": 0.38, "below_conduction_band_eV": 2.33}, {"charges": "0/-1", "above_valence_band_eV": 0.69, "below_conduction_band_eV": 2.01}, {"charges": "-1/-2", "above_valence_band_eV": 1.48, "below_conduction_band_eV": 1.22}]}, "structure": {"cell": {"a": 10.277, "b": 10.537, "c": 7.426}, "sites": [["Sr", "4a", 0, 0, 0], ["Sr", "4b", 0.25, 0.1921, 0.4456], ["Ge", "4b", 0.25, 0.2749, 0.9635], ["Se", "4b", 0.25, 0.0763, 0.8119], ["Se", "4b", 0.25, 0.4312, 0.7342], ["Se", "8c", 0.0605, 0.2828, 0.1435]], "relaxed_in": "r²SCAN+rVV10", "starting_structure": "a measured one from the Crystallography Open Database"}, "ground_state": {"method": "r²SCAN+rVV10", "program": "our DFT code", "energy_above_hull_meV_per_atom": 0, "magnetic_order": "none"}, "notes_on_the_results": {"notes": ["VASP then ran HSE06 on six of the defect's structures and on the perfect cell, with the atoms held. Those are the states that were stable in r²SCAN or might become so, with any other spin that lay lowest in PBEsol but that neither of the two could hold, and the hybrid hasn't tested any other charge. The valence-band top is the perfect cell's highest level, moved by r²SCAN's step from its k-point to the true top, and the gap of 2.7 eV is HSE06's by our DFT code.", "As the Fermi level rises through the gap, the defect's charge goes from +2 to +1, then 0, then −1, then −2. (+2/+1) lies 0.11 eV above the valence-band top and 2.59 eV below the conduction-band bottom. (+1/0) lies 0.38 eV above the valence-band top and 2.33 eV below the conduction-band bottom. (0/−1) lies 0.69 eV above the valence-band top and 2.01 eV below the conduction-band bottom. (−1/−2) lies 1.48 eV above the valence-band top and 1.22 eV below the conduction-band bottom.", "Counting from the valence-band top, the study from r²SCAN+rVV10's energies, in the same gap, has (+2/+1) at 0.25 eV; (+1/0) at 0.59 eV; (0/−1) at 0.96 eV; (−1/−2) at 1.87 eV.", "At a charge of −2, with two unpaired electrons and 87% of the atoms' spin on one Ni, it has 4 Se at 2.41 to 2.45 Å, where Ge had 4 Se at 2.37 Å, and lies 0.3 Å off the site. At a charge of −1, with three unpaired electrons and 65% of the atoms' spin on one Ni, it has 4 Se at 2.35 Å, where Ge had 4 Se at 2.37 Å. At a charge of 0, with two unpaired electrons and 72% of the atoms' spin on one Ni, it has 4 Se at 2.29 Å, where Ge had 4 Se at 2.37 Å. At a charge of +1, with one unpaired electron and 78% of the atoms' spin on one Ni, it has 4 Se at 2.24 to 2.28 Å, where Ge had 4 Se at 2.37 Å. At a charge of +2, it has 4 Se at 2.21 to 2.35 Å, where Ge had 4 Se at 2.37 Å, and lies 0.3 Å off the site.", "Where Ni has a partly filled d or f shell, its levels are less sure, since its structures and spins come from semilocal functionals, and a hybrid too can misplace such a shell. That near the valence-band top, and at so high a charge, (+2/+1) may not lie in the gap at all, given the error of the correction for the cell's size.", "HSE06 often makes so wide a gap too narrow, by a few tenths of an eV or, in the widest, by over 2 eV, so levels may lie further from one edge or both than is given, and one just inside the true gap may be missed."]}, "run_times": {"this_property": ["Our DFT code, r²SCAN single point, 2 runs (14 atoms): 21 s (32 k-points) and 46 s (96 k-points) on 4 vCPUs (Intel Xeon Platinum 8488C).", "Our DFT code, r²SCAN single point with band energies (14 atoms, 32 k-points, bands at 54 k-points): 19 s on 16 vCPUs (AMD EPYC).", "Our DFT code, r²SCAN single point with band energies, 2 runs (14 atoms): 19 s (32 k-points, bands at 8 k-points) and 31 s (63 k-points, bands at 4 k-points) on 4 vCPUs (AMD EPYC).", "Our DFT code, HSE06 single point with band energies (14 atoms, 32 k-points, bands at 1 k-point): 2.8 min on 16 vCPUs (AMD EPYC).", "Our DFT code, r²SCAN DFPT Γ-point phonons, permittivity and Born charges with their ground state (14 atoms, 48 k-points, further k-points of its own for the field's response): 1.7 min on 16 vCPUs (AMD EPYC).", "pydefect, finite-size charge corrections, 49 runs: 2 to 3 s each on 4 vCPUs, summing to 1.7 min.", "Its runs, timed or not, include those on the perfect crystal, and the semilocal search for the defect's structures."]}}